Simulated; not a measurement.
{"formula": "UNiB4", "space_group": "I4/mmm", "property": "a calculation that gave no result", "of": {"calculation": "harmonic phonons", "settings": {"functional": "r2SCAN", "listed": true, "wide": true}}, "method": {"name": "harmonic phonons, for the crystal as relaxed in r²SCAN", "program": "dft"}, "notes": ["The remaining notes are on the crystal's structure and ground state.", "A partly filled 5f shell has several states in r²SCAN, and a calculation can end in one that is up to 0.1 eV per atom above the lowest, with another gap and another ranking of the magnetic orders. In our tests, r²SCAN's volumes for metals with moments on uranium ran from 4% too small to 7% too large.", "DFT can miss strong correlation in the 5f bands of uranium, so the real states at the Fermi level may be quite different.", "r²SCAN can give a metal moments that are too large, or that the real one lacks, and can choose the wrong order."], "caution": "The crystal's structure or ground state is in some doubt; see the notes after the results.", "structure": {"cell": {"a": 7.499, "c": 8.511}, "sites": [["U", "4d", 0, 0.5, 0.25], ["U", "4e", 0, 0, 0.3021], ["Ni", "8i", 0.2254, 0, 0], ["B", "16l", 0.2244, 0.3887, 0], ["B", "16m", 0.2307, 0.2307, 0.1539]], "relaxed_in": "r²SCAN", "starting_structure": "a calculated one from the Materials Project"}, "ground_state": {"method": "r²SCAN", "program": "dft", "energy_above_hull_meV_per_atom": 0, "magnetic_order": "antiferromagnetic"}, "notes_on_the_results": {"notes": ["It was stopped before it finished.", "The remaining notes are on the crystal's structure and ground state.", "Learned potentials relaxed some other structures of this formula and put them higher, and DFT didn't calculate them, so one may still be lower.", "The ground state's moments on uranium are the spins alone, without the orbital moments that spin–orbit coupling brings. The real moments on uranium, and their order, may be quite different, and in many such metals they vanish.", "In its magnetic order, a distortion shifts atoms by up to 0.01 Å, which is averaged out in the structure that is given."]}, "run_times": {"this_calculation": ["r²SCAN single point, 2 runs (spin-polarised): 4.3 min (48 atoms, 108 k-points) and 60 min (96 atoms, 54 k-points) on 16 vCPUs (Intel Xeon).", "r²SCAN single point, 45 runs (spin-polarised): from 18 min (48 atoms, 108 k-points) to 4.2 h (96 atoms, 54 k-points) on 32 vCPUs, summing to 68 h.", "r²SCAN single point, with its SCF unconverged, 134 runs (spin-polarised): from 16 min (48 atoms, 108 k-points) to 4.6 h (96 atoms, 54 k-points) on 16 vCPUs, summing to 217 h.", "Together these used 5660 vCPU-hours."]}}